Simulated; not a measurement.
{"step": "MoF5* + Si* → MoF4* + SiF*", "face": "Mo₃Si(110)", "about": "Part of a network of reactions for the thermal atomic layer deposition of Mo3Si on itself. The slab was cut from the crystal at rev-vdW-DF2's lattice (a = 4.891 Å), and is 6.7 Å thick, with its lowest 44% of atoms held and Si outermost. In rev-vdW-DF2 it had the lowest surface energy of 15 endings of 5 low-index faces that aren't polar, each in its smallest cell, at chemical potentials midway between those of the film's equilibria with its two neighbouring solids. In rev-vdW-DF2's tests of this slab with Cl, CO and an adatom, a finer k-mesh than the energies' moved an energy of adsorption by up to 0.008 eV (0.5%), a wider cell (where the site was the same) by 0.005 eV (0.3%), and more held layers by 0.05 eV (3.1%), where the percentages are of those energies' mean size.", "method": "Plane-wave PAW DFT in our DFT code. rev-vdW-DF2 made the structures and vibrations, from starts that learned potentials proposed, and r²SCAN+rVV10, optB88-vdW and RPBE are single points on those structures. optB88-vdW is close kin to rev-vdW-DF2, so their agreement shows little, and RPBE has no dispersion, so it binds large fragments too weakly. A star marks what is adsorbed. Each fragment is alone in its cell on a clean face, where a film that grows is crowded and rough. Energies are electronic, with no zero-point energy unless they say so. The slab is Mo48Si24, with its lowest 32 atoms held, in a cell of 1.35 nm² by 22.5 Å, with a dipole correction. Its k-mesh is 2×2 shifted for structures and 3×3 shifted for energies, which are extrapolated from a Gaussian smearing of 0.2 eV. Each energy had a search for lower electronic states. rev-vdW-DF2's also tested for a magnet, and the other methods have spin only where it found one. Wavenumbers are with the slab held still, so by the reduced mass the stretch of a bond to one of its atoms is too low, by up to about half where that atom is much the lighter. Reactants and products are each at their lowest found, and apart, from runs that aren't among those timed here. For a metal complex that any cycle doses, a whole silane, H2, O2, O3 and N2O, that is only among the forms in which it lands from the gas. Atoms count as bonded within 1.22 times the sum of their covalent radii plus 0.1 Å, and hollows of different stacking aren't told apart.", "search": "The learned potential PET-MAD began 36 scans and 80 guesses with the bonds half made, and refined the lowest, which it also tried at 24 other places. Another learned potential climbed from 32 copies of the lowest tops. DFT tried 3 of the lowest paths, and a lower one may exist. Moves between sites and conformers are taken to be faster than the step. One calculator jumped between all these structures, which is the likely cause of any warning on its trajectory's energy.", "known_errors": ["Against 15 barriers of small molecules on Ru, Rh, Ir and NiAl, derived from measurements (three are those of functionals that match molecular beams, one of them RPBE), the mean absolute error was 0.41 eV (46% of the mean size) in rev-vdW-DF2, 0.50 (55%) in r²SCAN+rVV10, 0.35 (39%) in optB88-vdW and 0.16 (18%) in RPBE. On average rev-vdW-DF2 put the 7 from the gas 0.56 eV (77%) too low, the 5 splittings on the surface 0.29 eV (31%) too low and the 3 recombinations 0.28 eV (22%) too high. In rev-vdW-DF2, 29 differences between them of over 0.2 eV (0.87 on average) were 58% off, and 86% had the right sign. So rev-vdW-DF2 missed our pass mark (0.2 eV and 25%, with differences under 50% off and 85% right in sign). RPBE met it. Trends between faces are barely tested. No measured case had a halogen, a precursor or a large ligand, or was on Mo or a silicide.", "In all 26 whole reactions that were checked against tabulated enthalpies (of metal halides, carbonyls and RuO₄), all four methods put the way from the gaseous precursor to the film too far uphill, by a mean 1.6 to 1.9 eV a molecule (47% to 57% of the mean size). Their spread doesn't show this error, and how it's shared among the steps is unknown.", "A random 162 steps were searched again on PET-MAD alone, about three times as hard and from another seed. In rev-vdW-DF2 its top was over 0.1 eV lower (about 14% of a typical barrier) in 24, and that much higher in 11. Only 10 of the lower ones were converged saddles that lead to the products, and those were at most 0.5 eV lower.", "As a test of the program alone, VASP made r²SCAN+rVV10 single points on the same structures for 1099 steps of smaller fragments without spin. Its barriers differed from our DFT code's by a mean 0.004 eV (0.6% of their mean size), and by at most 0.03."], "outcome": "On the lowest proposed path DFT couldn't converge this step's saddle, so the barrier is only an estimate, which may be too high or too low. The top is no stationary point: DFT relaxed it with its reacting coordinates held where PET-MAD's path was highest, and with springs on any other bond within the adsorbate that was about to part. ", "reaction_energy_eV": {"rev-vdW-DF2": -0.64, "r²SCAN+rVV10": -0.57, "optB88-vdW": -0.69, "RPBE": -0.96, "range": "0.39 eV, 55% of their mean size (0.12 eV without RPBE)", "signs": "agree"}, "in_rev-vdW-DF2": {"apart": {"MoF5*": "Mo to 3 Mo and 3 Si; F to 1 Mo; F to 1 Si (×3)", "Si*": "Si to 3 Mo and 1 Si", "MoF4*": "Mo to 3 Mo and 3 Si; F to 1 Si (×3)", "SiF*": "Si to 2 Mo and 2 Si"}, "at_the_top": {"bonds_to_the_slab_Å": {"Mo1–Mo(s)": [2.38, 3.37], "Mo1–Si(s)": [2.93, 3.05], "F2–Si(s)": [1.75], "F4–Si(s)": [1.73], "F6–Mo(s)": [2.19], "Si7–Si(s)": [2.43, 2.77], "Si7–Mo(s)": [2.46, 2.77]}, "own_bonds_Å": {"Mo1–F2": 2.21, "Mo1–F3": 2.13, "Mo1–F4": 2.28, "Mo1–F5": 1.86, "Mo1–F6": 2.04, "F3–Si7": 1.97}, "bader_charge_e": -1.7, "bader_charges_e": {"Mo1": 1.6, "F2": -0.82, "F3": -0.77, "F4": -0.83, "F5": -0.57, "F6": -0.67, "Si7": 0.36}, "work_function_eV": {"clean": 4.7, "with_it": 5.09}, "d_band_centre_of_the_bonded_atoms_when_clean_eV": -0.28, "largest_move_of_a_slab_atom_Å": 0.16, "wavenumbers_cm-1": "132i 74 84 119 128 161 192 213 222 233 243 265 285 294 312 334 338 423 439 465 634", "structure_Å": "Mo1 0.00 0.00 1.84; F2 -0.81 -2.05 1.74; F3 1.45 -1.39 2.54; F4 -0.73 2.16 1.75; F5 1.25 1.03 2.75; F6 -2.03 0.05 1.66; Si7 2.69 -2.45 1.43; Mo(s) -2.43 -0.05 -0.49; Mo(s) 0.71 0.15 -0.42; Si(s) -0.81 -2.12 0.00; Si(s) -0.87 2.29 0.03; Mo(s) 1.53 -2.90 -0.70; Mo(s) 4.67 -2.60 -0.50; Si(s) 3.17 -4.78 0.02; Si(s) 3.14 -0.57 -0.04"}}, "notes": ["Another path has a saddle in rev-vdW-DF2, at +0.51 eV from this top."], "doubts": ["Some of these results are doubtful; see the notes after them."], "notes_on_the_results": {"doubts": ["MoF4* is 0.25 eV higher in rev-vdW-DF2 in the lowest pose found with no bond past the usual limit."]}, "run_times": ["a search for a fragment's poses with the learned potential PET-MAD (78 atoms): 1,354 s on 16 vCPUs (AMD EPYC).", "a search for a step's saddles with the learned potential PET-MAD (79 atoms): 3,217 s on 16 vCPUs (AMD EPYC).", "rev-vdW-DF2 search for a saddle and its ends in our DFT code, with the learned potential PET-MAD choosing the steps, 2 runs (79 atoms): 1,445 to 1,674 s each on 16 vCPUs (AMD EPYC).", "rev-vdW-DF2 relaxation of a slab in our DFT code (72 atoms): 31 s on 16 vCPUs (AMD EPYC).", "rev-vdW-DF2 single point on a slab in our DFT code, with a search for lower electronic states, 3 runs (72 to 79 atoms): 19 to 392 s each on 16 vCPUs (AMD EPYC).", "r²SCAN+rVV10 single point on a slab in our DFT code, with a search for lower electronic states, 2 runs (72 to 79 atoms): 95 to 238 s each on 16 vCPUs (AMD EPYC).", "optB88-vdW single point on a slab in our DFT code, with a search for lower electronic states, 2 runs (72 to 79 atoms): 30 to 60 s each on 16 vCPUs (AMD EPYC).", "RPBE single point on a slab in our DFT code, with a search for lower electronic states, 2 runs (72 to 79 atoms): 39 to 59 s each on 16 vCPUs (AMD EPYC).", "searches for saddles and their ends with a learned potential, and not DFT (79 atoms): 48 s on one shared H100.", "rev-vdW-DF2 force constants of an adsorbate by finite differences in our DFT code, 2 runs (79 atoms): 323 to 494 s each on 16 vCPUs (AMD EPYC, Intel Xeon)."]}